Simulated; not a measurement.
{"formula": "SrZn(SO4)2", "space_group": "R-3", "property": "electronic permittivity and Born charges", "method": {"name": "HSE06 perturbation theory, with the ions held, on the structure from r²SCAN", "program": "dft", "known_error": "In our tests of HSE06 on 19 crystals without moments, the electronic permittivity was typically 2% from the measured one, and at worst 35% too low."}, "notes": ["The indices and the reflectance, at normal incidence, hold well below the gap and above the vibrations, and the polarisability is by Clausius and Mossotti's relation. A single permittivity is a mean over directions, and the single index and the reflectance follow from the mean electronic permittivity. The principal indices are listed lowest first, and the birefringence is their spread.", "Tensors have x along a and y in the plane of a and b, and a Born tensor is that of the atom at its site's listed position, with a row for each direction of the field. An element's sites are numbered in the structure's order.", "The structure's stability wasn't tested in HSE06.", "The remaining notes are on the crystal's structure and ground state.", "The gap in r²SCAN is typically 20 to 30% too narrow, by our tests."], "structure": {"cell": {"a": 4.786, "c": 21.275}, "sites": [["Sr", "3a", 0, 0, 0], ["Zn", "3b", 0, 0, 0.5], ["S", "6c", 0, 0, 0.2468], ["O", "6c", 0, 0, 0.3166], ["O", "18f", 0.0056, 0.2974, 0.2258]], "relaxed_in": "r²SCAN", "starting_structure": "a calculated one from the Alexandria database"}, "values": {"electronic_permittivity": 2.75, "refractive_index": 1.66, "principal_refractive_indices": [1.646, 1.665, 1.665], "birefringence": 0.019, "reflectance_below_the_gap": 0.061, "electronic_polarisability_Å3_per_formula_unit": 12.4, "electronic_permittivity_tensor": [[2.77, 0, 0], [0, 2.77, 0], [0, 0, 2.71]], "born_charges_e": [{"site": "Sr", "mean": 2.56, "tensor": [[2.64, 0.06, 0], [-0.06, 2.64, 0], [0, 0, 2.4]]}, {"site": "Zn", "mean": 2.61, "tensor": [[2.59, -0.35, 0], [0.35, 2.59, 0], [0, 0, 2.65]]}, {"site": "S", "mean": 3.6, "tensor": [[3.68, 0.28, 0], [-0.28, 3.68, 0], [0, 0, 3.45]]}, {"site": "O1", "mean": -1.52, "tensor": [[-1.23, -0.04, 0], [0.04, -1.23, 0], [0, 0, -2.08]]}, {"site": "O2", "mean": -1.56, "tensor": [[-1.28, 0.36, -0.01], [0.43, -2.09, 0.51], [-0.03, 0.5, -1.29]]}]}, "ground_state": {"method": "r²SCAN", "program": "dft", "energy_above_hull_meV_per_atom": 24, "magnetic_order": "none"}, "run_times": {"this_property": ["HSE06 single point (12 atoms, 25 k-points): 11 s on 16 vCPUs (Intel Xeon).", "HSE06 DFPT permittivity and Born charges with their ground state (12 atoms, 25 k-points, further k-points of its own for the field's response): 42 s on 16 vCPUs (Intel Xeon).", "Together these used 14 vCPU-minutes."]}}